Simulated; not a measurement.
{"formula": "Cu2VBr6", "space_group": "C2/c", "property": "magnetic ground state among collinear orders", "method": {"name": "r²SCAN+U+rVV10 (U = 1 eV on V)", "program": "dft", "known_error": "On oxides and halides with a U in our tests, it told rightly whether a magnet has a net moment or is an antiferromagnet in 158 of 184, missed measured ordered moments by 0.3 μB on average, and gave an order to 10 of 11 that really have none. Its competing phases and elements may have used any of our builds. Put on one zero, their energies agreed within 0.13 meV per atom in nine of ten, but about one magnetic run in fifty ended in another state."}, "notes": ["The moments are spins alone, and a site's is that within a sphere whose radius is about 0.4 of its atom's shortest bond.", "A label such as Br1 counts that element's sites, in the structure's order.", "The polarisation is averaged over about 0.1 eV.", "r²SCAN binds monovalent Cu in halides too weakly against divalent Cu and the metal, by 0.3 to 0.5 eV for each Cu atom in our tests against measurement. So it makes the real CuCl, CuBr and CuI unstable, and halides with less Cu too stable."], "caution": "Some of these results are doubtful; see the notes after them.", "values": {"magnetic_order": "ferrimagnetic", "kind_of_order_is_decided_in_this_method": false, "net_moment_μB_per_formula_unit": 1.0, "magnetisation_T": 0.049, "site_moments_μB": {"Cu": -0.3, "V": 1.85, "Br1": -0.04, "Br2": -0.05, "Br3": -0.1}, "spin_polarisation_at_fermi_level_percent": 100, "whole_band_gap_of_the_insulating_spin_eV": 2.26, "list_of_orders": [{"order": "parallel spins on V with Cu opposed", "energy_meV_per_magnetic_atom": -31}, {"order": "spins opposed in none of the V–V pairs at 3.75 Å and all at 7.55 Å", "energy_meV_per_magnetic_atom": -27}, {"order": "spins opposed in all of the V–V pairs at 3.75 Å and all at 7.55 Å", "energy_meV_per_magnetic_atom": -10.8}, {"order": "parallel spins", "energy_meV_per_magnetic_atom": 0}]}, "structure": {"cell": {"a": 12.655, "b": 12.115, "c": 6.35, "beta": 104.09}, "sites": [["Cu", "8f", 0.0747, 0.0942, 0.1377], ["V", "4e", 0, 0.4171, 0.25], ["Br", "8f", 0.1202, 0.4336, 0.6266], ["Br", "8f", 0.1274, 0.2797, 0.1371], ["Br", "8f", 0.1161, 0.0893, 0.5733]], "relaxed_in": "r²SCAN+U+rVV10 (U = 1 eV on V)", "starting_structure": "a calculated one from the Alexandria database"}, "ground_state": {"method": "r²SCAN+U+rVV10", "program": "dft", "energy_above_hull_meV_per_atom": 54}, "notes_on_the_results": {"notes": ["By their coarse meshes of k-points, the list's energies can be several meV off.", "The crystal's relaxation moved far from the starting structure.", "The magnetic order is undecided, since the lowest states are too close to rank with confidence. One of them has opposed spins and no net moment, and the values are for another.", "This is the lowest state found from 25 collinear starts. The list's distances and energies, per V, are from rougher runs with fewer k-points, on the structure relaxed from parallel spins. With the two compared states relaxed and with the full k-points, the best other state whose large spins aren't parallel lies 3.1 meV per V higher. The gap depends on the order: in r²SCAN+U+rVV10 and on the same k-points, another state, with opposed spins and no net moment, has a gap of 0.23 eV. The list leaves out further states, from −16.4 up.", "The electrons with a U may settle in several states, and this is the lowest that a search found in this cell.", "It is a half-metal, with its gap in the minority spin.", "The crystal comes out as a metal with its U, which suits insulators: a U favours moments, and an order of charges or orbitals that would open a gap can be missed."]}}